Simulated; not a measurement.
{"formula": "La3S4", "space_group": "I-43d", "property": "the thermal expansion, the Grüneisen parameter, and the volume and bulk modulus when warm", "method": {"name": "quasi-harmonic phonons, starting from the crystal as relaxed in r²SCAN", "program": "The DFT code; the learned potential PET-MAD; the learned potential PET-OMat", "settings": {"functional": "PBEsol", "axes": false}, "run_in": "PBEsol", "by_quantity": ["bulk modulus: PBEsol, Reuss's bound at 300 K, on the crystal relaxed again in that", "Grüneisen parameter, linear thermal expansion: PBEsol, quasi-harmonic to first order, at 300 K, on the crystal relaxed again in that", "heat capacity: PBEsol, quasi-harmonic to first order, at constant pressure, with the electrons' part, if any, at 300 K, on the crystal relaxed again in that", "mean linear thermal expansion: PBEsol, quasi-harmonic to first order, on the crystal relaxed again in that"], "in_general": "Phonons at a few wavevectors are calculated with the crystal pulled and pushed, after relaxing it in the chosen functional. Grüneisen's relation gives the expansion, at the volume of 0 K. Further anharmonicity and magnetic disorder are left out. For 50 simple crystals at 300 K, PBEsol and r²SCAN were typically 5–10% off measurement, and one time in ten a quarter off (Adachi, 2009; Corruccini and Gniewek, 1961; others). The DFT code gives the forces and stresses. Our own scripts take the compliance and the phonons by finite differences, and sum over the modes. Learned potentials, on structures that they relaxed, usually guide the choice of wavevectors and swelling.", "caveats": ["Learned potentials only chose its wavevectors and screened its stability.", "Here the full approximation takes each frequency as a straight line in the strain. In our test on seven cubic crystals, a fifth to a third of its rise over the first-order value came from that simplification.", "This first-order formula was chosen here over the full quasi-harmonic one because it matched measured expansions better, and this crystal may have been among those compared."]}, "notes": ["In DFT the crystal is stable at the wavevectors that were calculated, near the volume that zero-point motion gives it, and hasn't been tested elsewhere. The electrons are smeared by 0.25 eV, which can hide an instability that comes from states near the Fermi level. The crystal is stable throughout the zone in the learned potentials PET-MAD and PET-OMat, on structures that the potentials relaxed and DFT didn't. Left out are defects, melting and other changes of phase, and any anharmonicity beyond the modes' shift with strain."], "caution": "Some of these results are doubtful; see the notes after them.", "values": {"mean_linear_thermal_expansion_at_300_K_by_PBEsol_in_10⁻⁶/K": 14.1, "mean_linear_thermal_expansion_from_300_to_1000_K_by_PBEsol_in_10⁻⁶/K": 14.8, "mean_Grüneisen_parameter_at_300_K_by_PBEsol": 2.01, "thermal_pressure_coefficient_at_300_K_by_PBEsol_in_MPa/K": 3.48, "Reuss_bulk_modulus_at_300_K_by_PBEsol_in_GPa": "79.6 (and 84.2 at 0 K without vibrations)", "heat_capacity_at_constant_pressure_at_300_K_by_PBEsol_in_J/(K·mol_of_atoms)": 24.6, "volume_at_300_K_with_vibrations_by_PBEsol_in_Å³_per_atom": "23.12 (and 22.79 without them)", "mean_linear_thermal_expansion_at_300_K_in_the_full_quasi-harmonic_approximation_by_PBEsol_in_10⁻⁶/K": 15.3, "share_of_the_positive_part_of_the_expansion_at_300_K_that_modes_with_a_negative_Grüneisen_parameter_cancel_by_PBEsol_in_%": 0}, "structure": {"cell": {"a": 8.758}, "sites": [["La", "12a", 0.375, 0, 0.25], ["S", "16c", 0.0746, 0.0746, 0.0746]], "relaxed_in": "r²SCAN", "starting_structure": "a measured one from the Crystallography Open Database"}, "notes_on_the_results": {"notes": ["Thermal expansion, quasi-harmonic to first order, in the DFT code with PBEsol, after relaxing the crystal again in that method, to 22.79 Å³ per atom. The phonons are frozen waves at one special wavevector, in a supercell of 28 atoms, with the crystal pulled and pushed by up to 0.8%. The wavevectors were chosen by the learned potentials PET-MAD and PET-OMat, which give 13.2 and 17.7 × 10⁻⁶/K for the mean coefficient, on structures that the potentials relaxed and DFT didn't. In our tests such a set typically missed a denser one's mean coefficient by 1%, and one time in ten by 4%.", "At 300 K the mean linear coefficient is 14.1 × 10⁻⁶/K. The mean coefficient is 9.7 at 100 K, 13.1 at 200 K, 14.5 at 400 K, 14.7 at 500 K, 14.9 at 700 K and 15.2 at 1000 K, and averages 14.8 from 300 to 1000 K. By 1300 K its mean length has changed by over 1.7%, beyond which this first-order theory isn't trusted. At face value, and if the crystal stays solid, it gives 15.4 at 1300 K. The modes and the stiffness are kept as at 0 K, so a real crystal's coefficient usually rises further when hot.", "At 300 K the coefficient is the mean Grüneisen parameter, 2.01, times the heat capacity, 1.74 J/(K cm³), over three times the bulk modulus, 82.6 GPa by Reuss's bound, all at the volume that zero-point motion gives at 0 K. The first two multiply to the thermal pressure coefficient, by which the pressure rises at fixed volume: 3.48 MPa/K. The full quasi-harmonic approximation, which lets the crystal soften as it swells, gives 15.3 × 10⁻⁶/K, which is no surer. Here the full approximation takes each frequency as a straight line in the strain. In our test on seven cubic crystals, a fifth to a third of its rise over the first-order value came from that simplification.", "The lowest third of the modes, at 85 cm⁻¹ on average and with 92% of their kinetic energy on La, have a Grüneisen parameter of 2.22, and add 5.3 × 10⁻⁶/K to the mean coefficient. For the middle third (166 cm⁻¹ on average, 67% on S, which may mix unlike modes) those are 2.05 and 4.7, and for the highest (239 cm⁻¹, 96% on S) 1.76 and 3.8. In our test, a finer set of wavevectors typically moved such a parameter by under 0.1, but by up to 0.4, and a frequency by up to 6%. The electrons add 0.2 × 10⁻⁶/K to the mean coefficient. No mode at these wavevectors has a negative Grüneisen parameter.", "Zero-point motion changes the static crystal's volume by +0.50%, and warming to 300 K by a further +0.91%, which makes 23.12 Å³ per atom. That takes the bulk modulus from the static crystal's 84.2 GPa to 79.6. The heat capacity at 300 K is 24.0 J/(K·mol of atoms) at constant volume, and 24.6 at constant pressure. Of each, 0.5 is the electrons'.", "The calculated modes' frequencies follow, in cm⁻¹ at the volume of 0 K, with each one's Grüneisen parameter under an even pressure in brackets. At N: 2 × 59 (2.63), 2 × 71 (2.05), 2 × 82 (3.28), 2 × 86 (2.64), 2 × 91 (1.73), 2 × 98 (1.71), 2 × 105 (1.52), 2 × 111 (1.40), 2 × 122 (1.94), 2 × 174 (2.19), 2 × 181 (2.22), 2 × 190 (2.39), 2 × 191 (2.03), 2 × 197 (2.24), 2 × 208 (2.20), 2 × 223 (1.88), 2 × 236 (1.76), 2 × 244 (1.66), 2 × 245 (1.71), 2 × 252 (1.61), 2 × 265 (1.48)."], "on_the_method": {"caveats": ["The wavevectors were chosen by the learned potentials PET-MAD and PET-OMat, which give 13.2 and 17.7 × 10⁻⁶/K for the mean coefficient, on structures that the potentials relaxed and DFT didn't. In our tests such a set typically missed a denser one's mean coefficient by 1%, and one time in ten by 4%.", "For the middle third (166 cm⁻¹ on average, 67% on S, which may mix unlike modes) those are 2.05 and 4.7, and for the highest (239 cm⁻¹, 96% on S) 1.76 and 3.8. In our test, a finer set of wavevectors typically moved such a parameter by under 0.1, but by up to 0.4, and a frequency by up to 6%."]}}, "run_times": {"this_calculation": ["PBEsol single point, 10 runs (14 atoms): from 8 s (3×3×3 k-mesh) to 18 s (7×7×7 k-mesh) on 4 vCPUs (Intel Xeon), summing to 2.2 min.", "PBEsol single point, 22 runs (28 atoms, 48 k-points): 17 to 61 s each on 16 vCPUs, summing to 10 min.", "PBEsol relaxation (14 atoms, 5×5×5 k-mesh, 5 steps): 16 s on 4 vCPUs (Intel Xeon).", "The learned potential PET-MAD, relaxation, and quasi-harmonic phonons in supercells (14-atom unit cell): 1.9 min on 4 vCPUs (AMD EPYC).", "The learned potential PET-OMat, relaxation, and quasi-harmonic phonons in supercells (14-atom unit cell): 91 s on 4 vCPUs (AMD EPYC).", "Together these used 3.1 vCPU-hours."]}}